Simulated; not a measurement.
{"formula": "Cs2LiIrBr6", "space_group": "P-3m1", "property": "effective masses", "method": {"name": "r²SCAN+rVV10 without spin–orbit coupling or phonons, as the bare bands' conductivity masses, averaged over each edge's carriers at 300 K", "program": "The DFT code and BoltzTraP2 26.3.1"}, "notes": ["A carrier's mass is the harmonic mean over directions.", "The distance to the next band is the least at one k-point, among the states within 0.1 eV of the edge.", "Spin–orbit coupling on its heavy atoms can change the masses markedly.", "The remaining notes are on the crystal's structure and ground state.", "In our tests on compounds of Rh, Ir, Pd, Pt or Au with oxygen or a halogen, the gap in r²SCAN+rVV10 was typically 30 to 50% narrower than HSE06's, which may itself be too wide.", "With spin–orbit coupling a gap in r²SCAN+rVV10 is usually too narrow, so it needn't be nearer the real one than the gap without."], "caution": "Some of these results are doubtful; see the notes after them.", "structure": {"cell": {"a": 7.444, "c": 6.305}, "sites": [["Cs", "2d", "1/3", "2/3", 0.2507], ["Li", "1a", 0, 0, 0], ["Ir", "1b", 0, 0, 0.5], ["Br", "6i", 0.1594, 0.8406, 0.7286]], "relaxed_in": "r²SCAN+rVV10", "starting_structure": "a calculated one, made by putting other elements into a structure from the Materials Project or the Crystallography Open Database and relaxing it with the learned potential PET-OMat"}, "values": {"electron_mass_mₑ": 1.3, "electron_masses_by_direction_mₑ": {"in the ab plane": 0.89, "along c": 14}, "electron_density_of_states_mass_mₑ": 3.9, "effective_density_of_conduction_states_at_300_K_per_cm3": 2e+20, "conduction_bottom_at": "L", "distance_to_the_next_conduction_band_eV": 0.35, "hole_mass_mₑ": 3.1, "hole_masses_by_direction_mₑ": {"in the ab plane": 4.0, "along c": 2.1}, "hole_density_of_states_mass_mₑ": 6.3, "effective_density_of_valence_states_at_300_K_per_cm3": 4e+20, "valence_top_at": "M", "distance_to_the_next_valence_band_eV": 0.01}, "ground_state": {"method": "r²SCAN+rVV10", "program": "dft", "energy_above_hull_meV_per_atom": 0, "magnetic_order": "none"}, "notes_on_the_results": {"notes": ["With spin–orbit coupling the valence top is at H, so the holes' masses may differ from these."], "on_the_method": {"known_error": "We have no test on bands as narrow as its holes', whose masses depend strongly on the functional, and whose real carriers often hop as small polarons."}}, "run_times": {"this_property": ["r²SCAN+rVV10 single point with band energies, 2 runs (10 atoms, 36 k-points): 9 s (bands at 18 k-points) and 11 s (bands at 27 k-points) on 4 vCPUs (AMD EPYC).", "r²SCAN+rVV10 single point with band energies, 4 runs (10 atoms, 36 k-points): from 12 s (bands at 166 k-points) to 13 s (bands at 257 k-points) on 16 vCPUs (AMD EPYC), summing to 49 s.", "BoltzTraP2, band interpolation and Boltzmann transport (10 atoms, 5 bands, 436 irreducible k-points): 10 s on 4 vCPUs (Intel Xeon).", "Together these used 15 vCPU-minutes."]}}